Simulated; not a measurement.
{"material": "amorphous SiO₂/largely crystalline HfO₂ with an oxide layer of 50% Lu and 50% Nb, at 3.6×10¹⁴ cations/cm²", "family": "thinner and thicker dipole layers between amorphous silica and largely crystalline hafnia", "design": {"dopant": "Lu", "codopant": "Nb", "share": 50, "cations": 4}, "added_cations_1e14_per_cm2": {"Lu": 1.81, "Nb": 1.81}, "method": "Learned potentials made this structure. NEP89 quenched the two films, and PET-MAD relaxed them, and then, with every mass set to 25 u, melted the middle of the stack at 5000 K, held it at 3200 K for 4.5 ps, cooled it to 1400 K in 9 ps and then to 100 K, and relaxed it. r²SCAN at 500 eV (PAW, Γ point, dipole correction) then relaxed it for up to 12 steps, towards 0.12 eV/Å. Atoms tagged 0 stayed where the potentials put them, and those tagged 2 moved as one body. The undoped stacks' and crystalline oxides' values were calculated beforehand in the DFT code, with the same PAW files. A threshold shift is the vacuum step of a blank, which is the same stack with a layer of HfO₂, less this stack's. The blank's layer has as many cations as this one. What HSE06 adds to the blank is taken from a blank with eight. No cell was tested for whether bonds still join the silica to the hafnia.", "check_against_measurements": "At this dose the method failed its check. With La, Al and Y, mean shifts from the blank were 0.165 V off, where predicting no shift gives 0.166, though the three came out in the measured order. From the stack with no layer, which wasn't the check's zero, they were 0.05 V off. The measured values were interpolated or scaled from other doses, and the other elements and quantities are unchecked at this one. No measured shift was compared for Lu. No measured shift was compared for Nb.", "limits": "There is no silicon channel, gate metal or fixed charge, and the layer was put at the interface by hand. The potentials have no explicit long-range electrostatics. PET-MAD's energies favour large dipoles more than r²SCAN's do, so it probably exaggerates differences between layers. The slab's free faces can set its gap. The melt's height is fixed by an assumed volume for each oxide, which the added thickness mostly repeats.", "note": "This is one small glass. Its step scatters from glass to glass by 0.6 to 1.2 V, depending on the layer, so only the mean of many is a prediction. A state's shares are as the DFT code divides it among the atoms, and another division would give other shares.", "zero_of_the_shifts": "The blank only adds HfO₂ to HfO₂, which should shift nothing, yet its vacuum step lies 0.21 ± 0.05 V from that of the stack with no layer, for an unknown cause. So the zero of these shifts is unsure by about that much, and those from the blank were mostly more negative than the measured ones. This layer's mean shift is negative from the blank and positive from the stack with no layer, so the calculation doesn't show which way it moves a threshold.", "threshold_shift_of_all_cells_V": {"mean": -0.045, "standard_error": 0.076, "cells": 127, "mean_from_the_stack_with_no_layer": 0.175}, "r2SCAN": {"vacuum_step_hafnia_less_silica_eV": -2.005, "slab_gap_eV": 3.579, "highest_filled_state_shares": {"O": 0.95, "Si": 0.0, "Hf": 0.05, "Nb": 0.0, "Lu": 0.0}, "lowest_empty_state_shares": {"O": 0.34, "Si": 0.01, "Hf": 0.04, "Nb": 0.58, "Lu": 0.02}, "threshold_shift_V": 0.39, "largest_force_left_eV_per_angstrom": 1.2, "dopants": {"Lu": {"effective_coordination_number": 5.1, "oxygen_bond_angstrom": 2.178, "share_of_its_oxygens_on_Si": 0.45, "share_of_its_oxygens_on_Hf": 0.55}, "Nb": {"effective_coordination_number": 4.5, "oxygen_bond_angstrom": 1.907, "share_of_its_oxygens_on_Si": 0.4, "share_of_its_oxygens_on_Hf": 0.5}}, "Si_O_Si_bridges": 42, "oxygens_on_one_Si": 12, "O_O_bonds": 0}, "structure_from_the_learned_potentials": {"cell_angstrom": [10.5, 10.5, 28.0], "elements": "O O Si O O O O Si O O O Si O O O Si O Si Si O O O O O O O Si O Si Si O O O Si O O Si O Si O Si O O O O Si O O Si O Si O O O O Si O O Si O O Si Si O O Si Si O Si Si O O O O Hf O O O O O O O O O Hf Hf O Hf Hf O O Hf O Hf O O O Hf O Hf Hf O O O O O O Hf Hf O O O Hf Hf O O Hf O Hf O O Hf O O O Hf O O O O Hf Hf O Hf O O O Hf O O O O Hf Hf O O O Nb O O Nb O Lu O Lu O", "tags": "100010011000011001001011001001101010111110011001111100111000010011110011221211122212221211122112112121212221221112121211222212211112221121112121111111111111", "positions_angstrom": [[6.292, 9.104, 9.924], [10.329, 9.98, 5.482], [3.38, 1.358, 6.185], [6.757, 5.049, 8.378], [1.039, 9.283, 9.672], [6.169, 8.656, 5.681], [4.841, 9.188, 7.864], [2.149, 8.722, 10.687], [6.467, 0.645, 14.066], [3.032, 5.545, 5.256], [8.821, 7.913, 5.558], [7.364, 7.682, 6.225], [7.902, 3.769, 6.41], [7.887, 7.215, 10.366], [3.059, 2.197, 10.353], [0.332, 0.782, 6.3], [10.494, 8.426, 7.59], [4.157, 2.093, 9.178], [10.331, 9.633, 8.679], [9.469, 2.91, 8.406], [9.179, 5.03, 10.198], [4.723, 3.605, 9.006], [4.75, 6.075, 10.076], [5.185, 0.876, 9.52], [10.488, 4.592, 6.702], [1.016, 7.548, 5.291], [10.078, 3.78, 9.703], [3.54, 8.05, 5.919], [9.413, 3.357, 6.845], [3.611, 6.164, 11.301], [9.541, 9.39, 15.768], [0.295, 0.471, 7.903], [0.657, 4.749, 12.881], [10.304, 8.426, 5.96], [3.98, 6.763, 12.758], [1.853, 0.997, 5.864], [0.451, 3.106, 12.57], [7.346, 3.056, 13.004], [3.223, 2.983, 11.763], [8.078, 5.558, 12.51], [10.214, 3.309, 17.772], [9.912, 2.078, 5.978], [6.963, 6.157, 5.921], [6.419, 4.32, 10.893], [0.929, 4.517, 9.167], [3.625, 4.202, 6.023], [1.872, 6.428, 7.422], [1.383, 9.093, 12.098], [7.627, 8.423, 9.332], [3.593, 9.406, 10.292], [5.65, 4.812, 9.566], [10.386, 2.906, 11.035], [3.558, 1.579, 7.792], [3.666, 2.724, 5.333], [3.189, 4.589, 11.517], [4.917, 9.768, 9.396], [4.589, 2.484, 12.482], [4.324, 0.111, 5.718], [2.386, 6.914, 5.938], [5.187, 4.408, 6.39], [7.48, 7.823, 7.824], [0.057, 8.37, 12.738], [4.714, 9.126, 6.262], [2.556, 3.998, 7.246], [9.248, 9.223, 13.141], [8.851, 6.247, 11.209], [6.823, 4.476, 12.43], [1.957, 2.528, 12.659], [6.7, 4.818, 6.767], [1.29, 4.928, 7.658], [10.076, 7.146, 11.743], [8.852, 9.526, 9.331], [6.454, 5.685, 22.679], [1.204, 8.439, 20.919], [3.372, 3.346, 16.886], [1.196, 5.712, 20.727], [1.163, 3.928, 17.234], [10.015, 2.577, 13.735], [6.392, 4.718, 19.135], [4.708, 8.441, 20.907], [4.707, 0.466, 20.722], [6.455, 0.435, 22.675], [10.079, 5.376, 15.336], [2.952, 5.687, 22.673], [9.957, 9.559, 21.216], [8.202, 1.722, 22.312], [3.033, 4.511, 18.936], [8.203, 6.971, 22.309], [1.263, 0.504, 18.639], [10.254, 1.771, 18.32], [1.378, 9.703, 17.124], [4.704, 1.724, 22.306], [4.703, 3.19, 20.916], [4.614, 0.698, 18.598], [4.117, 2.505, 15.223], [9.954, 8.124, 22.744], [5.762, 4.826, 13.6], [8.166, 0.39, 18.441], [6.452, 8.126, 22.731], [4.676, 5.889, 18.568], [4.704, 6.976, 22.3], [6.386, 10.011, 19.022], [6.452, 2.876, 22.74], [4.517, 9.874, 17.11], [1.2, 3.187, 20.916], [9.951, 5.682, 22.679], [8.21, 8.436, 20.918], [10.211, 8.422, 17.292], [9.949, 4.306, 21.209], [9.951, 2.874, 22.736], [8.181, 8.206, 17.716], [10.003, 4.357, 19.025], [8.001, 6.378, 18.665], [2.951, 4.307, 21.209], [9.987, 9.773, 18.964], [2.957, 8.126, 22.73], [2.967, 8.444, 17.461], [9.957, 0.434, 22.688], [7.955, 9.745, 14.658], [2.952, 7.054, 18.886], [2.952, 2.875, 22.736], [2.957, 9.559, 21.205], [8.21, 0.46, 20.731], [4.705, 5.711, 20.723], [10.049, 6.859, 18.704], [1.202, 1.723, 22.308], [2.958, 0.435, 22.673], [6.764, 3.063, 15.487], [4.471, 7.373, 16.602], [2.988, 9.808, 19.132], [6.827, 3.572, 17.424], [6.454, 4.308, 21.21], [8.2, 3.183, 20.916], [1.201, 6.973, 22.308], [9.006, 3.219, 16.726], [7.703, 5.403, 17.037], [8.201, 5.71, 20.727], [1.258, 5.733, 18.528], [2.696, 5.189, 15.167], [5.042, 2.444, 17.786], [1.2, 0.464, 20.727], [1.358, 7.116, 16.911], [6.461, 9.559, 21.205], [6.245, 8.677, 17.064], [6.727, 8.291, 15.141], [2.429, 7.113, 10.671], [6.118, 7.299, 18.673], [5.672, 2.299, 14.078], [0.771, 7.587, 14.019], [4.85, 4.771, 16.866], [1.05, 5.775, 14.41], [2.736, 1.693, 18.036], [4.593, 6.164, 14.676], [7.471, 2.133, 18.62], [8.687, 3.825, 14.712], [7.337, 10.473, 16.633]]}, "structure_after_r2SCAN": {"cell_angstrom": [10.5, 10.5, 28.0], "elements": "O O Si O O O O Si O O O Si O O O Si O Si Si O O O O O O O Si O Si Si O O O Si O O Si O Si O Si O O O O Si O O Si O Si O O O O Si O O Si O O Si Si O O Si Si O Si Si O O O O Hf O O O O O O O O O Hf Hf O Hf Hf O O Hf O Hf O O O Hf O Hf Hf O O O O O O Hf Hf O O O Hf Hf O O Hf O Hf O O Hf O O O Hf O O O O Hf Hf O Hf O O O Hf O O O O Hf Hf O O O Nb O O Nb O Lu O Lu O", "tags": "100010011000011001001011001001101010111110011001111100111000010011110011221211122212221211122112112121212221221112121211222212211112221121112121111111111111", "positions_angstrom": [[6.3, 9.074, 9.928], [10.329, 9.98, 5.482], [3.38, 1.358, 6.185], [6.757, 5.049, 8.378], [1.003, 9.254, 9.728], [6.169, 8.656, 5.681], [4.841, 9.188, 7.864], [2.189, 8.666, 10.65], [6.576, 0.275, 13.565], [3.032, 5.545, 5.256], [8.821, 7.913, 5.558], [7.364, 7.682, 6.225], [7.902, 3.769, 6.41], [7.974, 7.249, 10.397], [3.012, 2.118, 10.262], [0.332, 0.782, 6.3], [10.494, 8.426, 7.59], [4.177, 2.078, 9.157], [10.331, 9.633, 8.679], [9.469, 2.91, 8.406], [9.228, 5.057, 10.079], [4.723, 3.605, 9.006], [4.809, 6.032, 10.125], [5.217, 0.87, 9.508], [10.488, 4.592, 6.702], [1.016, 7.548, 5.291], [10.117, 3.77, 9.674], [3.54, 8.05, 5.919], [9.413, 3.357, 6.845], [3.588, 6.064, 11.247], [9.554, 9.757, 15.929], [0.295, 0.471, 7.903], [0.734, 4.685, 12.951], [10.304, 8.426, 5.96], [3.916, 6.538, 12.755], [1.853, 0.997, 5.864], [0.522, 3.063, 12.546], [7.527, 2.83, 12.7], [3.233, 2.906, 11.652], [8.244, 5.415, 12.417], [10.409, 2.801, 17.378], [9.912, 2.078, 5.978], [6.963, 6.157, 5.921], [6.544, 4.232, 10.76], [0.978, 4.49, 9.162], [3.625, 4.202, 6.023], [1.872, 6.428, 7.422], [1.552, 8.934, 12.142], [7.647, 8.422, 9.33], [3.609, 9.389, 10.265], [5.672, 4.786, 9.545], [10.435, 2.93, 11.018], [3.558, 1.579, 7.792], [3.666, 2.724, 5.333], [3.147, 4.498, 11.379], [4.941, 9.76, 9.388], [4.681, 2.435, 12.214], [4.324, 0.111, 5.718], [2.386, 6.914, 5.938], [5.187, 4.408, 6.39], [7.48, 7.823, 7.824], [0.213, 8.235, 12.752], [4.714, 9.126, 6.262], [2.556, 3.998, 7.246], [9.456, 9.15, 13.142], [8.958, 6.225, 11.148], [7.035, 4.294, 12.248], [2.021, 2.458, 12.616], [6.7, 4.818, 6.767], [1.29, 4.928, 7.658], [10.207, 7.06, 11.722], [8.842, 9.552, 9.305], [6.709, 5.18, 22.212], [1.459, 7.934, 20.451], [3.538, 2.881, 16.493], [1.45, 5.206, 20.26], [1.362, 3.386, 16.863], [10.081, 2.518, 13.684], [6.662, 4.221, 18.691], [4.963, 7.936, 20.44], [4.961, -0.039, 20.255], [6.709, -0.07, 22.207], [10.239, 5.207, 15.419], [3.206, 5.181, 22.206], [10.211, 9.054, 20.749], [8.457, 1.217, 21.844], [3.272, 4.027, 18.488], [8.458, 6.466, 21.842], [1.496, 0.006, 18.173], [10.475, 1.288, 17.981], [1.622, 9.189, 16.661], [4.959, 1.218, 21.838], [4.957, 2.684, 20.449], [4.93, 0.174, 18.12], [4.343, 2.053, 14.849], [10.208, 7.618, 22.276], [6.045, 4.586, 13.482], [8.466, -0.143, 17.869], [6.706, 7.621, 22.264], [4.931, 5.43, 18.147], [4.958, 6.471, 21.833], [6.655, 9.425, 18.584], [6.706, 2.371, 22.273], [4.683, 9.35, 16.655], [1.454, 2.682, 20.449], [10.206, 5.177, 22.212], [8.465, 7.931, 20.451], [10.402, 7.993, 16.707], [10.204, 3.8, 20.742], [10.205, 2.369, 22.269], [8.43, 7.637, 17.134], [10.175, 3.923, 18.572], [8.291, 5.828, 18.161], [3.205, 3.802, 20.742], [10.258, 9.201, 18.503], [3.212, 7.62, 22.263], [3.19, 7.986, 17.069], [10.212, -0.072, 22.221], [8.028, 9.626, 14.458], [3.159, 6.561, 18.468], [3.206, 2.37, 22.269], [3.212, 9.053, 20.738], [8.464, -0.045, 20.264], [4.96, 5.206, 20.256], [10.335, 6.436, 18.173], [1.457, 1.217, 21.841], [3.213, -0.071, 22.206], [6.959, 2.562, 15.133], [4.764, 6.864, 16.337], [3.233, 9.321, 18.682], [6.994, 2.996, 17.077], [6.709, 3.802, 20.743], [8.455, 2.677, 20.449], [1.456, 6.468, 21.84], [9.186, 2.708, 16.369], [7.858, 4.87, 16.52], [8.456, 5.205, 20.26], [1.49, 5.25, 18.086], [2.83, 4.657, 15.005], [5.223, 1.978, 17.412], [1.454, -0.041, 20.26], [1.677, 6.608, 16.397], [6.715, 9.053, 20.738], [6.452, 8.169, 16.696], [7.036, 7.973, 14.782], [2.475, 7.058, 10.584], [6.447, 6.76, 18.302], [5.862, 1.961, 13.68], [0.733, 7.473, 14.134], [5.068, 4.281, 16.473], [1.216, 5.619, 14.511], [2.964, 1.165, 17.565], [4.667, 5.68, 14.515], [7.659, 1.54, 18.22], [8.712, 3.82, 14.571], [7.149, 10.133, 16.305]]}, "run_times": ["melt and quench of 2 cells with the learned potential PET-MAD, 64 runs (156 atoms): 2,317 to 8,830 s each on 4 vCPUs (AMD EPYC, Intel Xeon).", "r²SCAN relaxation, 128 runs (156 atoms): 82 to 700 s each on 16 vCPUs (AMD EPYC, Intel Xeon).", "HSE06 single point, 4 runs (156 atoms): 394 to 645 s each on 16 vCPUs (AMD EPYC, Intel Xeon)."]}